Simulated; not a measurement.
{"formula": "MgCrB4", "space_group": "Pbam", "property": "electric field gradients and quadrupole couplings", "method": {"name": "r²SCAN", "program": "dft", "known_error": "In our tests on 74 crystals, none a known magnet or with a U, 83 quadrupole couplings lay typically 10% from the measured ones, but small ones can be far off, and in four salts with nearly degenerate d orbitals Fe's Mössbauer splittings were mostly 1.6 to 3 times too large."}, "notes": ["The gradients are for atoms at rest. Vzz is the tensor's principal value of largest size. A coupling is the size of eQVzz/h, for the isotope's tabulated quadrupole moment Q (Stone, IAEA, INDC(NDS)-0833, 2021). A site's number counts its element's sites in the structure's order.", "The gradients are those of the magnetic state, whose order, uneven filling of the orbitals or slight distortion can give a site a gradient or an asymmetry that the structure's symmetry forbids. Where it makes a site's atoms differ, the largest is given. An NQR line leaves out the hyperfine field of that order, which would split it.", "The remaining notes are on the crystal's structure and ground state.", "r²SCAN can choose the wrong magnetic order, or give one to a crystal that really has none."], "caution": "Some of these results are doubtful; see the notes after them.", "structure": {"cell": {"a": 5.839, "b": 11.219, "c": 3.306}, "sites": [["Mg", "4g", 0.1232, 0.1517, 0], ["Cr", "4g", 0.1302, 0.4166, 0], ["B", "4h", 0.0135, 0.6963, 0.5], ["B", "4h", 0.117, 0.5509, 0.5], ["B", "4h", 0.1333, 0.969, 0.5], ["B", "4h", 0.2053, 0.8156, 0.5]], "relaxed_in": "r²SCAN", "starting_structure": "a calculated one from the Open Quantum Materials Database"}, "values": {"sites": {"Mg": {"Vzz_1e21_V_per_m2": -0.57, "asymmetry": 0.27, "isotope": "25Mg", "quadrupole_coupling_size_MHz": 2.74, "highest_NQR_line_MHz": 0.81}, "Cr": {"Vzz_1e21_V_per_m2": -1.3, "asymmetry": 0.19, "isotope": "53Cr", "quadrupole_coupling_size_MHz": 4.73, "highest_NQR_line_MHz": 2.38}, "B1": {"Vzz_1e21_V_per_m2": -1.06, "asymmetry": 0.87, "Vzz_axis": "at 48° to its shortest bond (to B)", "isotope": "11B", "quadrupole_coupling_size_MHz": 1.04, "highest_NQR_line_MHz": 0.582}, "B2": {"Vzz_1e21_V_per_m2": -0.72, "asymmetry": 0.48, "Vzz_axis": "at 14° to its shortest bond (to B)", "isotope": "11B", "quadrupole_coupling_size_MHz": 0.709, "highest_NQR_line_MHz": 0.368}, "B3": {"Vzz_1e21_V_per_m2": -1.16, "asymmetry": 0.93, "Vzz_axis": "towards a neighbouring B", "isotope": "11B", "quadrupole_coupling_size_MHz": 1.14, "highest_NQR_line_MHz": 0.649}, "B4": {"Vzz_1e21_V_per_m2": -0.99, "asymmetry": 0.57, "Vzz_axis": "towards a neighbouring B", "isotope": "11B", "quadrupole_coupling_size_MHz": 0.968, "highest_NQR_line_MHz": 0.509}}}, "ground_state": {"method": "r²SCAN", "program": "dft", "energy_above_hull_meV_per_atom": 0, "magnetic_order": "antiferromagnetic"}, "notes_on_the_results": {"notes": ["By Löwdin's projections, B1's p orbital along the axis of Vzz holds 0.97 electrons, and the two across it 0.91 each on average; B3's p orbital along the axis of Vzz holds 0.97 electrons, and the two across it 0.91 each on average; B4's p orbital along the axis of Vzz holds 0.94 electrons, and the two across it 0.91 each on average. These counts move charge from anions to cations, so they compare only between sites with like neighbours, and to about 0.03 electron. In our tests an imbalance of under 0.2 electron followed the gradient poorly.", "Where the asymmetry is near 1, Vzz's sign and axis say little.", "The remaining notes are on the crystal's structure and ground state.", "Calculated moments can open a gap as narrow as this crystal's in one that is really a metal, as r²SCAN's do in TaSe₂, though a real gap may also be wider."]}, "run_times": {"this_property": ["r²SCAN single point with electric field gradients, 2 runs (48 atoms, spin-polarised): 42 s (120 k-points) and 56 s (252 k-points) on 16 vCPUs (AMD EPYC).", "r²SCAN single point (48 atoms, 320 k-points, spin-polarised): 99 s on 16 vCPUs (AMD EPYC).", "Together these used 53 vCPU-minutes."]}}